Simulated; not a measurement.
{"material": "amorphous As₂₄Se₇₆", "nominal_atomic_percent": {"As": 24.0, "Se": 76.0}, "how_its_cells_were_made": "A learned potential (a NEP) cooled 6 melts of about 100 atoms (starting temperature 1200 K) at 0.7 K/ps, under 0.3 GPa, and another, PET-MAD, annealed them. VASP, in r²SCAN+rVV10 without spin, then relaxed each glass's atoms and volume at 0 K. The melts were cooled under a load, which was chosen to bring six trial glasses near their measured densities. So fast a quench leaves more disorder than a real glass has, and the composition may really crystallise or unmix.", "cell": "Number 5 of 6. One cell's values scatter about the glass's.", "atoms_in_the_cell": {"As": 24, "Se": 76}, "structure": {"method": "A learned potential's quench, last relaxed in r²SCAN+rVV10 by our DFT code.", "cubic_cell_side_angstrom": 14.403, "positions_angstrom": {"As": [[13.83, 12.95, 10.23], [9.6, 10.68, 8.92], [3.57, 11.78, 2.98], [4.16, 6.82, 1.88], [7.53, 7.88, 2.87], [3.41, 6.08, 10.58], [9.83, 7.3, 10.21], [9.99, 11.7, 14.18], [13.28, 8.01, 4.4], [9.91, 12.1, 3.33], [2.82, 2.72, 12.4], [11.13, 8.69, 1.48], [5.39, 3.56, 1.28], [6.29, 6.94, 5.82], [13.23, 5.06, 1.71], [3.98, 10.13, 13.88], [1.62, 2.48, 1.24], [7.94, 4.3, 13.56], [11.08, 4.3, 8.87], [3.3, 5.58, 14.24], [0.56, 0.93, 7.77], [10.01, 1.47, 7.06], [6.01, 2.88, 10.98], [3.16, 8.41, 6.7]], "Se": [[14.0, 7.42, 2.22], [13.23, 8.34, 10.59], [10.8, 10.09, 6.93], [9.41, 2.37, 13.54], [5.03, 1.28, 2.07], [3.62, 0.55, 12.96], [9.94, 6.57, 1.39], [5.28, 3.43, 6.75], [1.6, 7.22, 13.87], [0.3, 5.62, 12.62], [8.56, 0.28, 10.69], [13.05, 1.54, 4.64], [7.9, 12.8, 13.82], [7.81, 3.69, 1.51], [0.02, 14.3, 5.64], [7.91, 5.94, 4.31], [8.49, 7.57, 6.56], [5.2, 6.56, 8.99], [12.22, 11.97, 6.84], [0.74, 4.05, 2.79], [11.75, 12.43, 11.32], [4.45, 13.79, 5.76], [6.33, 7.15, 0.91], [9.4, 6.26, 13.46], [10.19, 1.83, 11.37], [0.1, 9.93, 11.78], [13.89, 11.34, 8.36], [1.8, 10.96, 0.04], [3.75, 2.76, 10.14], [0.49, 4.81, 8.67], [1.62, 8.39, 8.55], [2.06, 9.93, 3.41], [7.41, 9.05, 12.48], [7.84, 0.8, 6.1], [13.14, 3.57, 7.64], [9.59, 9.95, 12.48], [11.73, 4.81, 3.6], [3.98, 0.3, 7.88], [7.41, 11.47, 6.04], [14.03, 0.89, 0.98], [0.54, 2.02, 11.83], [10.81, 0.86, 4.84], [9.76, 3.84, 6.9], [8.21, 12.45, 8.04], [2.26, 12.88, 1.31], [7.67, 13.16, 3.08], [6.06, 10.3, 11.03], [12.99, 5.78, 5.28], [12.73, 6.79, 12.31], [3.06, 8.5, 10.38], [2.88, 1.49, 3.03], [11.22, 13.27, 1.91], [6.94, 2.78, 5.25], [0.42, 0.09, 13.07], [9.15, 10.24, 1.56], [8.05, 14.4, 1.15], [1.83, 10.2, 5.73], [4.89, 6.15, 12.48], [5.64, 8.64, 4.25], [2.07, 6.56, 5.52], [7.08, 1.44, 9.31], [11.34, 6.66, 8.43], [5.82, 1.38, 12.95], [6.52, 4.7, 8.47], [11.01, 8.69, 3.86], [4.51, 4.81, 3.15], [4.81, 11.81, 12.34], [8.14, 8.67, 8.76], [5.09, 11.59, 6.28], [5.17, 10.83, 1.46], [2.2, 4.78, 7.06], [12.99, 0.48, 9.14], [12.39, 2.34, 0.48], [2.01, 13.49, 8.36], [8.69, 5.32, 10.55], [12.88, 11.13, 12.97]]}}, "density": {"method": "The volume that VASP's r²SCAN+rVV10 gave after the learned potential's quench.", "known_error": "It was about 4% under the measured density in 32 chalcogenide glasses and films.", "g_per_cm3": 4.33}, "thermal_conductivity": {"method": "Calculated by the harmonic theory of Allen and Feldman, in r²SCAN+rVV10 without spin, by our plane-wave PAW DFT code. That relaxed the cell's atoms again at its volume, to 0.003 eV/Å, and found its force constants by perturbation theory, at 300 eV and Γ. They were interpolated to 4×4×4 wavevectors, with the long-ranged forces of the Born charges. A mode's diffusivity sums its couplings to the others by the heat flux, and we gave that sum's delta function a Gaussian's standard deviation of 0.36 meV, which is four spacings of the lower half of the modes. The modes have Bose–Einstein statistics, and the structure is frozen at every temperature. Anharmonicity, the long free paths of sound waves, any electrons' heat and a film's interfaces are left out.", "known_error": "It usually reads low, and it failed its check on changes. For about 35 chalcogenide glasses and films at room temperature, it gave a median of about 0.75 of the measured value, and 0.6 to 1.15 for eight in ten. Most bulk selenides read about 0.7, as did Ge₂Sb₂Te₅, the best-measured film, while one laboratory's films and two Te-rich glasses mostly read high. It followed the changes among bulk Ge–Ga–Se glasses, but among like tellurides it did worse than assuming none. Other temperatures are unchecked, and many such glasses soften or crystallise below 600 K.", "at_300_k_w_per_m_k": 0.134, "along_x_y_and_z_at_300_k_w_per_m_k": [0.141, 0.123, 0.137], "by_temperature_w_per_m_k": {"100 K": 0.122, "150 K": 0.129, "200 K": 0.131, "250 K": 0.133, "300 K": 0.134, "400 K": 0.134, "500 K": 0.135, "600 K": 0.135}}, "dielectric_response": {"method": "Perturbation theory in r²SCAN+rVV10 by our DFT code, on one shifted k-point, with the ions' part from the harmonic modes at Γ. One soft mode can dominate that part in a cell.", "known_error": "These weren't checked against measurements, and defect levels in a quenched cell's gap can inflate them. In 99 chalcogenide cells the electronic constant was a median 6% above that of a method in VASP, and the static one 9%.", "electronic_dielectric_constant": 8.02, "static_dielectric_constant": 11.5, "mean_born_charges_e": {"As": 1.6, "Se": -0.5}}, "run_times": ["r²SCAN+rVV10 relaxation, perturbation theory with a field and Allen–Feldman sums in our DFT code (100 atoms): 1,358 s on 16 vCPUs (AMD EPYC)."]}